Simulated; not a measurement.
{"material": "amorphous Sn₇₆Zn₁₄In₁₀ oxide", "nominal_atomic_percent": {"In": 3.56, "O": 64.41, "Sn": 27.05, "Zn": 4.98}, "how_its_cells_were_made": "The learned potential PET-MAD-S 1.6 cooled 6 melts of about 101 atoms (starting temperature 3400 to 3800 K) at 74 to 84 K/ps, with its pressure corrected to DFT's, to 45% of their starting temperature, and then to 300 K in a few ps. VASP, in r²SCAN+rVV10 without spin, then relaxed each glass's atoms and volume at 0 K. Springs kept the hot anions from pairing. So fast a quench leaves more disorder than a real glass has, and the composition may really crystallise or unmix.", "cells": 6, "density": {"method": "The volume that VASP's r²SCAN+rVV10 gave after the learned potential's quench.", "known_error": "It was 4% from the measured density (root mean square) in 45 oxide glasses and dense films.", "g_per_cm3": 6.63}, "thermal_conductivity": {"method": "Calculated by the harmonic theory of Allen and Feldman, in r²SCAN+rVV10 without spin, by our plane-wave PAW DFT code. That relaxed each cell's atoms again at its volume, to 0.003 eV/Å, and found its force constants by perturbation theory, at 500 eV and Γ. They were interpolated to 4×4×4 wavevectors, with the long-ranged forces of the Born charges. A mode's diffusivity sums its couplings to the others by the heat flux, and we gave that sum's delta function a Gaussian's standard deviation of 1 to 1.1 meV, which is four spacings of the lower half of the modes. The modes have Bose–Einstein statistics, and the structure is frozen at every temperature. Anharmonicity, the long free paths of sound waves, any electrons' heat and a film's interfaces are left out.", "known_error": "It usually reads low, and it failed its check on films. For about 55 bulk oxide glasses at room temperature, it gave a median 0.8 of the measured value, and 0.65 to 1.1 for eight in ten. About a quarter of those were measured as diffusivities, which we multiplied by our own heat capacities. For 19 oxide and nitride films the median was 0.8 too, but that range was 0.5 to 1.6, and it predicted the changes between one laboratory's films no better than assuming none. In–Zn and In–Ga–Zn oxides read 0.45 to 0.75, and no oxide of Hf or Zr could be checked. Other temperatures are nearly unchecked, and the cold values can be much lower still, as Si₃N₄'s was at 100 K.", "numerical_tests": "In tests on three to fourteen oxide cells each, other k-points, a higher cutoff or HSE06 moved the value at 300 K by under 2%. Twice the atoms moved Al₂O₃'s by 2%, and SiO₂'s by −1 ± 8%. VASP's force constants, with our own sum, agreed within 3% in two cells.", "at_300_k_w_per_m_k": 0.838, "its_standard_error_over_the_cells": 0.02, "by_cell_at_300_k_w_per_m_k": {"1": 0.805, "2": 0.815, "3": 0.877, "4": 0.891, "5": 0.801, "6": 0.84}, "thermal_diffusivity_at_300_k_mm2_per_s": 0.331, "by_temperature_w_per_m_k": {"100 K": 0.451, "150 K": 0.604, "200 K": 0.711, "250 K": 0.786, "300 K": 0.838, "400 K": 0.903, "500 K": 0.938, "600 K": 0.959}}, "minimum_thermal_conductivity": {"method": "Cahill and Pohl's formula, for comparison, with the speeds of sound from Voigt's averages of VASP's r²SCAN+rVV10 elastic constants. For those a learned potential proposed how the ions follow a strain.", "known_error": "For about 75 oxides and nitrides, the value at 300 K was a median 1.0 times the measured one, and 0.7 to 1.6 for eight in ten. Such cells' Young's moduli average about a fifth under the measured ones, so the speeds are probably a tenth low.", "longitudinal_and_transverse_speeds_km_per_s": [5.27, 2.72], "at_300_k_w_per_m_k": 0.98, "at_high_temperature_w_per_m_k": 1.1}, "thermodynamics": {"method": "Our harmonic sums over the same r²SCAN+rVV10 modes of our DFT code, at constant volume.", "known_error": "They weren't checked against measurements. They leave out anharmonicity, expansion, the glass transition and the configurational entropy.", "heat_capacity_j_per_g_k": {"100 K": 0.161, "150 K": 0.24, "200 K": 0.302, "250 K": 0.348, "300 K": 0.381, "400 K": 0.424, "500 K": 0.449, "600 K": 0.463}, "vibrational_entropy_at_300_k_j_per_k_and_mole_of_atoms": 20.1, "zero_point_energy_mev_per_atom": 67.0}, "vibrations": {"method": "Our sums over the same harmonic r²SCAN+rVV10 modes and Allen–Feldman diffusivities of our DFT code, with the cells pooled. A participation ratio is 1 where all atoms share a mode's energy equally.", "known_error": "They weren't checked against measurements. In four cells of various glasses, VASP's wavenumbers agreed within about 5 cm⁻¹ (root mean square). So small a cell describes the lowest band poorly, and overstates a localised mode's participation ratio.", "columns": ["per cent of the modes", "their mean diffusivity in mm²/s", "per cent of the conductivity at 300 K", "their mean participation ratio at Γ", "per cent of the infrared intensity at Γ, by the Born charges of every cell"], "by_wavenumber_per_cm": {"0 to 50": [1.4, 0.997, 5.6, 0.15, 0.2], "50 to 100": [7.5, 0.506, 14.8, 0.26, 1.2], "100 to 150": [10.4, 0.44, 17.6, 0.3, 2.1], "150 to 200": [9.8, 0.406, 14.9, 0.37, 4.5], "200 to 250": [9.7, 0.327, 11.4, 0.4, 6.6], "250 to 300": [8.1, 0.259, 7.2, 0.39, 8.6], "300 to 350": [6.3, 0.232, 4.8, 0.32, 9.0], "350 to 400": [5.3, 0.204, 3.3, 0.26, 9.8], "400 to 450": [5.9, 0.23, 3.8, 0.25, 10.5], "450 to 500": [6.5, 0.256, 4.4, 0.28, 12.2], "500 to 550": [6.4, 0.261, 4.0, 0.28, 11.4], "550 to 600": [5.9, 0.254, 3.3, 0.24, 8.7], "600 to 650": [4.9, 0.24, 2.3, 0.21, 6.0], "650 to 700": [4.9, 0.181, 1.6, 0.17, 4.1], "700 to 750": [4.2, 0.126, 0.8, 0.12, 3.1], "750 to 800": [2.3, 0.054, 0.2, 0.06, 1.4], "800 to 850": [0.4, 0.015, 0.0, 0.02, 0.5], "850 to 900": [0.1, 0.004, 0.0, 0.01, 0.1]}}, "dielectric_response": {"method": "Perturbation theory in r²SCAN+rVV10 by our DFT code, on a shifted 2×2×2 mesh, with the ions' part from the harmonic modes at Γ. One soft mode can dominate that part in a cell, so these are medians over every cell.", "known_error": "These weren't themselves checked against measurements. In 356 oxide cells both constants were a median 2% above those of a method in VASP, whose static constant erred by about 25% against measured oxides. That one was 1.6 to 1.8 times too high for five of nine films with much La or Zr, and only 0.4 to 0.6 of the four highest measured constants, those of Nb₂O₅, SrTa₂O₆, LaLuO₃ and a bismuth borate.", "electronic_dielectric_constant": 4.39, "static_dielectric_constant": 16.1, "mean_born_charges_e": {"In": 3.42, "O": -2.1, "Sn": 4.13, "Zn": 2.25}}, "run_times": ["r²SCAN+rVV10 relaxation, perturbation theory with a field and Allen–Feldman sums in our DFT code, 6 runs (99 to 101 atoms): 582 to 729 s each on 16 vCPUs (AMD EPYC)."]}